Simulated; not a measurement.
{"formula": "Mn2CrSi", "space_group": "Fm-3m", "property": "magnetic ordering temperature, exchange couplings and magnons", "method": {"name": "r²SCAN linear response, with a classical Monte Carlo", "program": "The DFT code and UppASD 6.0.2"}, "notes": ["The spins are turned slightly, with all the electrons free to relax, and the energy is mapped on E = −Σ J e·e over pairs of unit vectors, so a positive J favours parallel spins.", "The model leaves out anisotropy, which can hold a collinear order against a small gain.", "The Curie–Weiss temperature is much rougher than an ordering temperature, and can have the wrong sign where couplings compete.", "A coupling's neighbours are the number of such pairs that an atom of its first site has, on average.", "The remaining notes are on the crystal's structure and ground state.", "r²SCAN puts the magnetic metals Cr, Fe and Co too low in energy beside many of their compounds, so one that has been made can seem unstable, most of all where that element is among its competing phases.", "r²SCAN can give a metal moments that are too large, or that the real one lacks, and can choose the wrong order.", "r²SCAN's large moments on Mn made several metals' volumes over 5% too large in our tests."], "caution": "Some of these results are doubtful; see the notes after them.", "structure": {"cell": {"a": 6.005}, "sites": [["Mn", "8c", 0.25, 0.25, 0.25], ["Cr", "4a", 0, 0, 0], ["Si", "4b", 0.5, 0.5, 0.5]], "relaxed_in": "r²SCAN", "starting_structure": "a calculated one from the Alexandria database"}, "values": {"curie_temperature_K": null, "mean_field_temperature_K": null, "curie_weiss_temperature_K": -1620, "model_keeps_the_order": false, "magnon_bandwidth_meV": null, "mean_spins_with_what_they_induce_μB": {"Mn": 3.5, "Cr": 3.11}, "chief_couplings": [{"pair": "Mn–Cr", "distance_Å": 2.6, "neighbours": 4, "spins": "opposed", "J_meV": 18.0}, {"pair": "Mn–Cr", "distance_Å": 4.98, "neighbours": 12, "spins": "opposed", "J_meV": -19.0}, {"pair": "Mn–Mn", "distance_Å": 3.0, "neighbours": 6, "spins": "parallel", "J_meV": 26.5}, {"pair": "Mn–Mn", "distance_Å": 4.25, "neighbours": 12, "spins": "parallel", "J_meV": -37.0}, {"pair": "Mn–Mn", "distance_Å": 5.2, "neighbours": 4, "spins": "parallel", "J_meV": -17.9}, {"pair": "Mn–Mn", "distance_Å": 5.2, "neighbours": 4, "spins": "parallel", "J_meV": -9.7}, {"pair": "Cr–Cr", "distance_Å": 6.0, "neighbours": 6, "spins": "parallel", "J_meV": 37.7}]}, "ground_state": {"method": "r²SCAN", "program": "dft", "energy_above_hull_meV_per_atom": 142, "magnetic_order": "ferrimagnetic"}, "notes_on_the_results": {"notes": ["In this calculation it is a metal.", "All of one atom's couplings add up to: Mn −221, Cr +363 meV. In such a sum each counts as positive where it favours this order. The model fades them out between 12 and 24 Å, and each sum is of the faded ones, though the chief couplings are given whole. Couplings that aren't listed change these sums markedly. In the model, parallel spins lie 189 meV per spin above this order, with the structure held.", "Cooled in UppASD, the model ends in a spiral or canted state, 180 meV per spin below this order. In that state the Mn–Mn pairs at 4.25 Å that are parallel in this order have a mean cosine of −0.28, and the Mn–Cr pairs at 4.98 Å that are opposed in this order have a mean cosine of −0.05.", "In a classical Monte Carlo (UppASD) the cooled state orders at 1140 K, against 1540 K in mean field. Since that state isn't the collinear order that was calculated, neither of its temperatures is given as a value. Couplings from small turns may not hold so far from the calculated order, so they suggest only that turning some spins would lower it. In a ferrimagnet the Curie–Weiss temperature describes only the susceptibility far above the transition, and says little about the transition itself.", "The response is on a k-mesh of 1,728 points, with a smearing of 0.1 eV.", "A metal's distant couplings converge slowly. In our test on 142 metals of up to 16 atoms, by the force theorem, a k-mesh 1.5 times as fine, with the couplings faded out by 36 Å, changed the mean-field temperature by a median 1%. It changed those stiffnesses and magnon speeds that we would give as values by a median 3%, and one in ten by over 14%, and it reversed the order's stability against small turns in 9 of the metals."]}, "run_times": {"this_property": ["r²SCAN single point (4 atoms, 7×7×7 k-mesh, spin-polarised, light settings): 5 s on 4 vCPUs (AMD EPYC).", "r²SCAN single point with exchange couplings (4 atoms, 12×12×12 k-mesh, spin-polarised): 4.2 min on 8 vCPUs (Intel Xeon).", "UppASD, classical Heisenberg Monte Carlo temperature scan with the model's ground state (3 spins and 4,805 couplings per cell, supercells of some thousands of spins): 30 min on 4 vCPUs (Intel Xeon).", "Together these used 2.6 vCPU-hours."]}}